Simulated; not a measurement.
{"material": "amorphous Si₆₂Al₃₂Sr₆ oxide", "family": "silicate glasses and oxynitrides", "design": {"base": "Si", "second": "Al", "second_percent": 32, "third": "Sr", "third_percent": 6, "fourth": null, "fourth_percent": 0, "nitrogen": 0}, "nominal_atomic_percent": {"Al": 11.51, "O": 64.03, "Si": 22.3, "Sr": 2.16}, "method": "One cell of this glass, which learned potentials quenched from the melt and DFT then relaxed. One cell's values scatter about the glass's. Springs kept the hot anions from pairing. So fast a quench leaves more disorder than a real glass has, and the composition may really crystallise or unmix. VASP then calculated the cells in r²SCAN+rVV10 at one k-point, without spin. A cell counts as relaxed if no force is over 0.15 eV/Å. A learned potential proposes how the ions follow a strain or a field, and directions in which it slides are pinned. That can leave one cell's modulus a fifth too high. The moduli are Voigt's averages, an upper bound. Neighbours are counted within 1.32 times the cation's usual distance to its three nearest anions, and their means are over the cations. The mean bond length averages each kind of bond's median. The formation energy is from the elements' crystals and molecules, whose runs had their own cutoff and k-meshes, with no correction. The electrons' responses are plain r²SCAN's. The spectrum is of independent electrons on a finer mesh, with the empty bands raised by HSE06's shift. Tauc's line is fitted where α is 30,000 to 200,000 per cm, and no gap is given where it ends well below the cells' lowest transitions. The index is at 633 nm, from ε∞ in a finite field, with that spectrum's dispersion.", "check_against_measurements": {"summary": "Against measurements on dense films and bulk glasses of oxides and oxynitrides, this method's mean error, and its root-mean-square error in a change, were: density 1% low and 5% (45 cases); Young's modulus 18% low and 21% (29 cases); index 1% high and 3% (34 cases); dielectric constant κ 3% low and 37% (76 cases); Tauc gap 13% low and 23% (31 cases, and 1 with no value). Over amorphous materials of all sorts, they were 1% high and 2% for 50 bond lengths, and 1% high and 13% for 53 coordination numbers. No formation energy or thermal conductivity was compared.", "properties": {"density": {"bar": "met", "least_change_taken_as_resolved": "12%"}, "Young's modulus": {"bar": "missed, with an error in a change of 21% (23% among films), against a bar of 11% and 64% for predicting no change", "least_change_taken_as_resolved": "26%"}, "refractive index": {"bar": "missed, with an error in a change of 4.1% among films, against a bar of 3.5% and 19% for predicting no change", "least_change_taken_as_resolved": "7%"}, "dielectric constant κ": {"bar": "missed, with an error in a change of 37% (45% among films), against a bar of 15% and 90% for predicting no change", "least_change_taken_as_resolved": "57%"}, "Tauc gap": {"bar": "missed, with an error in a change of 23%, against a bar of 9% and 39% for predicting no change", "least_change_taken_as_resolved": "26%"}, "mean bond length": {"bar": "missed, with an error in a change of 2.7% among films, against a bar of 2% and 22% for predicting no change", "least_change_taken_as_resolved": "4%"}, "mean coordination number": {"bar": "missed, with an error in a change of 13% (15% among films), against a bar of 10% and 69% for predicting no change", "least_change_taken_as_resolved": "17%"}}}, "atoms_in_the_cell": {"Al": 12, "O": 66, "Si": 23, "Sr": 2}, "density_g_per_cm3": 2.626, "youngs_modulus_gpa": 70.422, "mean_coordination": 4.135, "mean_bond_length_angstrom": 1.759, "formation_energy_ev_per_atom": -3.034, "static_dielectric_constant": 6.26, "refractive_index": 1.546, "tauc_gap_ev": 6.407, "bulk_modulus_gpa": 57.967, "shear_modulus_gpa": 27.137, "electronic_dielectric_constant": 2.361, "hse06_gap_between_levels_at_gamma_ev": 5.694, "failures": [], "structure_from_the_learned_potential": {"cubic_cell_side_angstrom": 11.173, "positions_angstrom": {"Al": [[7.251, 6.872, 0.558], [6.573, 7.6, 8.799], [1.976, 6.155, 0.948], [3.375, 3.714, 5.684], [9.413, 8.906, 6.585], [11.121, 11.119, 5.067], [3.22, 0.35, 1.124], [5.265, 9.287, 0.036], [10.635, 1.76, 9.877], [2.348, 6.147, 4.151], [7.67, 5.221, 8.943], [7.628, 3.791, 5.255]], "O": [[0.857, 8.755, 9.843], [2.136, 7.228, 5.441], [1.955, 8.652, 7.573], [10.311, 10.687, 3.375], [8.238, 3.982, 3.697], [5.562, 6.216, 0.493], [0.236, 0.206, 10.059], [10.302, 2.109, 8.193], [2.801, 6.749, 2.511], [8.147, 9.919, 5.975], [11.143, 9.54, 0.873], [0.113, 6.801, 8.007], [9.509, 1.77, 2.484], [7.289, 3.785, 9.755], [2.269, 4.449, 0.807], [4.341, 1.506, 9.29], [5.378, 4.171, 2.82], [10.805, 7.979, 2.871], [3.749, 5.135, 4.685], [4.5, 8.533, 1.374], [1.532, 0.482, 4.861], [9.233, 7.208, 6.37], [8.475, 8.848, 3.678], [0.38, 6.742, 0.757], [0.772, 2.473, 1.852], [7.453, 8.929, 8.162], [8.558, 10.681, 1.406], [9.997, 0.78, 6.005], [1.062, 5.072, 3.945], [9.188, 8.065, 0.682], [6.198, 10.662, 9.483], [2.998, 2.012, 0.565], [9.17, 2.038, 10.739], [6.201, 5.984, 7.967], [4.792, 11.008, 0.262], [6.485, 1.694, 10.933], [8.19, 0.512, 8.006], [6.013, 9.483, 4.461], [5.106, 7.999, 9.813], [2.978, 6.921, 10.954], [3.287, 0.472, 2.829], [7.759, 0.191, 3.77], [8.216, 2.704, 6.448], [8.679, 10.121, 10.092], [7.585, 6.684, 9.967], [2.29, 10.406, 0.22], [10.482, 9.319, 7.864], [9.109, 5.228, 8.082], [10.712, 9.296, 5.254], [3.57, 2.246, 4.854], [0.864, 2.813, 10.347], [4.432, 5.237, 9.603], [3.644, 8.821, 3.779], [5.266, 6.786, 3.428], [3.993, 10.97, 5.286], [6.937, 8.769, 0.45], [10.587, 4.979, 6.041], [1.67, 3.679, 6.156], [10.017, 4.233, 1.955], [7.992, 5.964, 1.81], [6.25, 4.848, 5.26], [3.601, 6.523, 7.55], [7.588, 3.49, 1.134], [4.212, 3.981, 7.251], [4.298, 8.599, 6.315], [10.93, 2.969, 4.285]], "Si": [[0.857, 10.09, 10.776], [10.082, 6.073, 7.136], [7.694, 10.4, 8.822], [8.982, 0.315, 2.721], [5.293, 5.213, 3.975], [7.766, 2.732, 10.878], [0.477, 4.169, 5.143], [4.492, 9.495, 4.981], [4.615, 5.36, 7.973], [7.532, 9.922, 4.531], [10.074, 9.042, 3.781], [4.159, 7.742, 2.695], [0.525, 8.369, 8.316], [1.674, 2.959, 0.589], [9.185, 1.567, 7.145], [3.056, 0.798, 4.384], [8.401, 4.468, 2.179], [4.455, 6.603, 10.551], [10.753, 8.005, 1.229], [5.397, 0.763, 10.157], [10.641, 2.927, 2.681], [8.431, 9.484, 0.36], [2.956, 7.747, 6.699]], "Sr": [[4.925, 3.702, 0.671], [2.322, 2.277, 8.358]]}}, "structure_relaxed_by_dft": {"cubic_cell_side_angstrom": 11.165, "positions_angstrom": {"Al": [[7.267, 6.88, 0.551], [6.572, 7.6, 8.78], [1.979, 6.146, 0.953], [3.375, 3.712, 5.673], [9.38, 8.898, 6.597], [11.114, 11.088, 5.058], [3.231, 0.346, 1.112], [5.259, 9.283, 0.028], [10.629, 1.759, 9.874], [2.344, 6.145, 4.145], [7.665, 5.214, 8.941], [7.631, 3.812, 5.267]], "O": [[0.843, 8.742, 9.846], [2.128, 7.218, 5.443], [1.947, 8.656, 7.576], [10.296, 10.661, 3.381], [8.236, 3.991, 3.708], [5.577, 6.217, 0.491], [0.225, 0.203, 10.069], [10.318, 2.105, 8.185], [2.798, 6.747, 2.507], [8.132, 9.916, 5.968], [11.13, 9.523, 0.887], [0.107, 6.797, 8.001], [9.509, 1.763, 2.48], [7.271, 3.788, 9.762], [2.274, 4.443, 0.818], [4.344, 1.514, 9.257], [5.392, 4.186, 2.83], [10.786, 7.954, 2.873], [3.745, 5.136, 4.679], [4.502, 8.541, 1.375], [1.534, 0.459, 4.845], [9.211, 7.201, 6.371], [8.454, 8.83, 3.675], [0.38, 6.724, 0.757], [0.785, 2.464, 1.862], [7.476, 8.919, 8.15], [8.555, 10.67, 1.405], [10.002, 0.775, 5.992], [1.059, 5.068, 3.933], [9.174, 8.052, 0.674], [6.201, 10.657, 9.457], [3.004, 2.007, 0.555], [9.161, 2.034, 10.726], [6.196, 5.98, 7.958], [4.784, 11.0, 0.234], [6.478, 1.688, 10.928], [8.2, 0.521, 7.993], [5.996, 9.471, 4.447], [5.107, 7.996, 9.801], [2.982, 6.907, 10.949], [3.297, 0.459, 2.817], [7.744, 0.188, 3.761], [8.226, 2.711, 6.44], [8.682, 10.124, 10.08], [7.578, 6.684, 9.95], [2.286, 10.389, 0.229], [10.461, 9.318, 7.865], [9.104, 5.212, 8.08], [10.694, 9.273, 5.262], [3.556, 2.254, 4.825], [0.857, 2.81, 10.351], [4.435, 5.232, 9.594], [3.617, 8.826, 3.781], [5.258, 6.803, 3.436], [4.0, 10.977, 5.29], [6.931, 8.77, 0.434], [10.577, 4.984, 6.027], [1.671, 3.682, 6.148], [10.014, 4.228, 1.956], [7.997, 5.966, 1.804], [6.253, 4.874, 5.272], [3.591, 6.522, 7.559], [7.585, 3.478, 1.149], [4.207, 3.978, 7.238], [4.288, 8.597, 6.313], [10.923, 2.962, 4.287]], "Si": [[0.85, 10.077, 10.78], [10.069, 6.067, 7.131], [7.702, 10.399, 8.804], [8.976, 0.311, 2.722], [5.296, 5.231, 3.984], [7.757, 2.728, 10.879], [0.474, 4.167, 5.137], [4.479, 9.493, 4.978], [4.613, 5.355, 7.963], [7.513, 9.913, 4.524], [10.055, 9.014, 3.79], [4.148, 7.752, 2.694], [0.513, 8.366, 8.315], [1.679, 2.953, 0.595], [9.197, 1.571, 7.133], [3.057, 0.794, 4.371], [8.397, 4.469, 2.186], [4.462, 6.597, 10.545], [10.738, 7.983, 1.231], [5.398, 0.767, 10.13], [10.636, 2.92, 2.683], [8.426, 9.483, 0.351], [2.946, 7.744, 6.702]], "Sr": [[4.934, 3.697, 0.688], [2.305, 2.265, 8.349]]}}, "run_times": ["melt and quench on the learned potential PET-MAD-S 1.6 (with VASP's single points, to correct its pressure), 6 runs (103 to 105 atoms): 5,933 to 6,843 s each on 4 vCPUs (AMD EPYC).", "r²SCAN+rVV10 relaxation in VASP, 6 runs (103 to 105 atoms): 265 to 1,291 s each on 16 vCPUs (AMD EPYC, Intel Xeon).", "r²SCAN response to a field in VASP, 4 runs (103 atoms): 828 to 1,537 s each on 16 vCPUs (AMD EPYC, Intel Xeon).", "r²SCAN response to a field in VASP (again, by damped steps, as the Born charges had missed their sum rule), 2 runs (103 atoms): 1,850 to 2,104 s each on 16 vCPUs (AMD EPYC).", "r²SCAN+rVV10 force constants in VASP, 4 runs (103 atoms): 561 to 747 s each on 16 vCPUs (AMD EPYC, Intel Xeon).", "r²SCAN+rVV10 elastic constants in VASP, 6 runs (103 to 105 atoms): 858 to 1,340 s each on 16 vCPUs (AMD EPYC, Intel Xeon).", "HSE06 levels in VASP, 4 runs (103 atoms): 147 to 207 s each on 16 vCPUs (AMD EPYC, Intel Xeon).", "r²SCAN optical spectrum in VASP, 4 runs (103 atoms): 450 to 649 s each on 16 vCPUs (AMD EPYC, Intel Xeon)."]}